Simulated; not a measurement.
{"formula": "AgCrF4", "space_group": "Pmna", "property": "effective masses", "method": {"name": "r²SCAN+U without spin–orbit coupling or phonons, as the bare bands' conductivity masses, averaged over each edge's carriers at 300 K", "program": "The DFT code and BoltzTraP2 26.3.1"}, "notes": ["A carrier's mass is the harmonic mean over directions.", "The distance to the next band is the least at one k-point, among the states within 0.1 eV of the edge.", "The moments are held in their order, which a real crystal may have lost at 300 K. Another order, even of nearly the same energy, can halve or double a heavy mass.", "Values are capped at 50 mₑ. A heavier mass is only rough, and the interpolation's noise can make it far too light.", "These masses can depend strongly on the U, and with the same U two codes differed by a quarter in one of our tests. Real carriers in such a crystal may hop as small polarons, which are left out.", "Coordinates of k are in the reciprocal axes of the conventional cell.", "The remaining notes are on the crystal's structure and ground state.", "In our tests on five chlorides and bromides, the gap in r²SCAN with a U was up to 1.5 eV too narrow. We have tested no fluoride, whose gap may be several eV too narrow.", "r²SCAN+U can choose the wrong magnetic order, or give one to a crystal that really has none."], "caution": "Some of these results are doubtful; see the notes after them.", "structure": {"cell": {"a": 5.291, "b": 5.898, "c": 5.066}, "sites": [["Ag", "2a", 0, 0, 0], ["Cr", "2c", 0.5, 0.5, 0], ["F", "4g", 0.25, 0.3963, 0.25], ["F", "4h", 0, 0.2053, 0.638]], "relaxed_in": "r²SCAN+U (U = 1 eV on Cr)", "starting_structure": "a calculated one from the Open Quantum Materials Database"}, "values": {"electron_mass_mₑ": 2.3, "electron_masses_by_direction_mₑ": {"along c": 1.4, "along a": 1.6, "along b": "over 50"}, "electron_density_of_states_mass_mₑ": 4.5, "effective_density_of_conduction_states_at_300_K_per_cm3": 2.4e+20, "conduction_bottom_at": "zone-boundary point k = (0, 0.5, 0)", "distance_to_the_next_conduction_band_of_its_spin_eV": 0.13, "hole_mass_mₑ": 8.0, "hole_masses_by_direction_mₑ": {"along c": 5.7, "along b": 7.9, "along a": 14}, "hole_density_of_states_mass_mₑ": 8.7, "effective_density_of_valence_states_at_300_K_per_cm3": 6.4e+20, "valence_top_at": "zone-boundary point k = (0.5, 0, 0)", "distance_to_the_next_valence_band_of_its_spin_eV": 0.0}, "ground_state": {"method": "r²SCAN+U", "program": "dft", "energy_above_hull_meV_per_atom": 31, "magnetic_order": "antiferromagnetic"}, "notes_on_the_results": {"notes": ["Electrons, whose edge lies at the zone-boundary point k = (0, 0.5, 0): 1.38 mₑ along c, 1.65 along a and over 700 along b, with a harmonic mean of 2.25. Their density-of-states mass, with all bands and valleys, is 4.47 mₑ. At the edge's own wavevector, the next band of its spin lies 0.71 eV higher. Among the states within 0.1 eV of the edge, that vertical distance falls to about 0.13 eV.", "A check of the slopes at some points suggests that the interpolation makes the holes about 8% too heavy."], "on_the_method": {"known_error": "We have no test on magnets or on bands as narrow as its holes', whose masses depend strongly on the functional and the U, and whose real carriers often hop as small polarons."}}, "run_times": {"this_property": ["r²SCAN+U single point with band energies, 5 runs (12 atoms, 240 k-points, spin-polarised): from 16 s (bands at 108 k-points) to 26 s (bands at 320 k-points) on 16 vCPUs (AMD EPYC), summing to 1.8 min.", "BoltzTraP2, band interpolation and Boltzmann transport (12 atoms, 10 bands, 623 irreducible k-points): 8 s on 4 vCPUs (AMD EPYC).", "Together these used 29 vCPU-minutes."]}}